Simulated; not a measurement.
{"material": "amorphous SiO₂/largely crystalline HfO₂ with an oxide layer of Yb", "family": "dipole layers between amorphous silica and largely crystalline hafnia", "design": {"dopant": "Yb", "codopant": null, "share": 50}, "added_cations_1e14_per_cm2": {"Yb": 7.26}, "method": "Learned potentials made this structure. NEP89 quenched the two films, and PET-MAD relaxed them, and then, with every mass set to 25 u, melted the middle of the stack at 5000 K, held it at 3200 K for 4.5 ps, cooled it to 1400 K in 9 ps and then to 100 K, and relaxed it. r²SCAN in VASP at 420 eV (PAW, Γ point, dipole correction) then relaxed it for up to 12 steps, towards 0.12 eV/Å. Atoms tagged 0 stayed where the potentials put them, and those tagged 2 moved as one body. A threshold shift is the vacuum step of a blank, which is the same stack with a layer of HfO₂, less this stack's. The learned potential is poor for open 4f shells, so it melted Lu in place of Yb, and only the DFT relaxation tells the two apart. There Yb is trivalent, with its 4f electrons held in the core, so their levels are left out of the gap. Our DFT code has no PAW file of Eu, Gd or Yb with 4f in the core, so VASP calculated these cells. The undoped ones are our DFT code's.", "check_against_measurements": "This method missed its check: for six elements, differences between mean shifts were 0.32 V off, where 0.25 was allowed and predicting no change gives 0.44. That supports a large change's direction, and not its size. The other quantities are unchecked. No measured shift was compared for Yb.", "limits": "There is no silicon channel, gate metal or fixed charge, and the layer was put at the interface by hand. The potentials have no explicit long-range electrostatics. PET-MAD's energies favour large dipoles more than r²SCAN's do, so it probably exaggerates differences between layers. The slab's free faces can set its gap. The melt's height is fixed by an assumed volume for each oxide, which the added thickness mostly repeats.", "note": "This is one small glass. Its step scatters from glass to glass by 0.6 to 1.2 V, depending on the layer, so only the mean of many is a prediction. A state's shares are of its weight inside VASP's PAW spheres, and another division would give other shares.", "zero_of_the_shifts": "The blank only adds HfO₂ to HfO₂, which should shift nothing, yet its vacuum step lies 0.26 ± 0.05 V from that of the stack with no layer, for an unknown cause. So the zero of these shifts is unsure by about that much, and those from the blank were mostly more negative than the measured ones.", "threshold_shift_of_all_cells_V": {"mean": -0.272, "standard_error": 0.088, "cells": 127, "mean_from_the_stack_with_no_layer": -0.004}, "r2SCAN": {"vacuum_step_hafnia_less_silica_eV": -1.071, "slab_gap_eV": 4.299, "highest_filled_state_shares": {"O": 0.89, "Si": 0.01, "Hf": 0.01, "Yb": 0.09}, "lowest_empty_state_shares": {"O": 0.12, "Si": 0.0, "Hf": 0.87, "Yb": 0.01}, "threshold_shift_V": -0.22, "largest_force_left_eV_per_angstrom": 0.061, "dopants": {"Yb": {"effective_coordination_number": 5.64, "oxygen_bond_angstrom": 2.22, "share_of_its_oxygens_on_Si": 0.6, "share_of_its_oxygens_on_Hf": 0.47}}, "Si_O_Si_bridges": 38, "oxygens_on_one_Si": 20, "O_O_bonds": 0}, "structure_from_the_learned_potentials": {"cell_angstrom": [10.5, 10.5, 29.0], "elements": "O Si O Si O O O Si Si Si Si O O O O O O O Si O O O O O O O O Si Si O O O Si Si Si Si O O O O O Si O Si Si O O Si O O O Si Si Si O O Si O O O O O O O O O O Si Si O O Si O O O Hf Hf O O O O Hf Hf O O Hf O O O Hf Hf O Hf O O O O O O Hf Hf Hf O Hf Hf O O O O O O O O O Hf Hf Hf O O O O Hf Hf O O O Hf O O Hf O Hf Hf O Hf O O O O Hf O O O O Yb Yb O Yb Yb O Yb O O O O O O O Yb O Yb O O Yb", "tags": "00011100100010000111001100100010110000110000111000011111110011111011111012211122112222122111112111222211121111111112222122222211112121212212222211111111111111111111", "positions_angstrom": [[5.39, 8.342, 5.763], [2.246, 3.444, 5.847], [2.34, 6.485, 7.831], [3.834, 8.041, 11.132], [8.972, 5.332, 10.502], [7.671, 1.638, 12.148], [1.194, 2.421, 5.13], [0.856, 8.887, 6.346], [8.963, 4.121, 9.394], [4.861, 2.137, 6.462], [2.404, 6.354, 6.202], [0.125, 1.775, 7.455], [9.318, 9.545, 10.539], [1.341, 10.381, 5.908], [5.27, 7.155, 8.079], [6.27, 3.005, 6.474], [5.158, 4.375, 8.322], [3.485, 3.252, 10.25], [2.424, 2.071, 10.986], [5.659, 8.263, 14.98], [3.773, 2.955, 5.555], [7.704, 4.504, 8.357], [9.769, 7.526, 12.044], [5.015, 5.553, 14.848], [3.962, 6.274, 5.833], [1.108, 8.76, 7.943], [2.557, 7.917, 10.072], [6.443, 4.4, 7.326], [5.823, 9.786, 6.377], [7.312, 9.922, 5.788], [7.19, 0.37, 9.946], [1.628, 7.661, 5.607], [8.186, 4.142, 14.802], [5.459, 4.154, 14.142], [0.986, 2.712, 8.435], [5.941, 8.342, 8.934], [6.418, 5.698, 6.334], [5.719, 9.681, 8.006], [2.935, 0.692, 11.522], [10.326, 10.318, 12.745], [4.353, 1.982, 8.013], [0.433, 1.247, 5.951], [5.031, 0.62, 5.903], [8.786, 10.09, 6.341], [9.368, 9.14, 12.11], [5.152, 8.475, 10.31], [4.044, 6.581, 11.826], [1.553, 7.498, 8.845], [9.752, 8.802, 6.078], [9.444, 0.815, 5.489], [1.853, 4.984, 5.512], [9.209, 6.382, 16.296], [10.179, 6.342, 10.905], [4.024, 9.179, 17.05], [3.704, 8.932, 12.466], [1.869, 2.938, 12.251], [7.309, 1.839, 10.603], [5.947, 2.608, 10.179], [0.121, 3.906, 9.082], [8.699, 10.322, 7.956], [7.529, 8.295, 9.21], [7.37, 4.432, 16.176], [2.238, 1.056, 14.829], [0.197, 6.937, 9.502], [1.477, 1.834, 9.683], [2.088, 3.343, 7.446], [0.836, 5.652, 11.759], [8.22, 9.773, 9.384], [4.738, 3.042, 9.198], [8.552, 2.679, 9.974], [7.02, 4.25, 13.668], [5.295, 6.881, 6.477], [7.962, 2.104, 17.075], [7.791, 0.477, 23.866], [7.463, 9.227, 22.053], [5.204, 5.657, 19.723], [9.175, 0.476, 17.248], [5.232, 8.463, 17.88], [10.232, 0.482, 23.816], [4.934, 9.233, 21.857], [7.916, 7.351, 16.107], [2.669, 4.214, 18.335], [1.1, 3.977, 22.342], [2.54, 3.976, 23.868], [4.981, 7.482, 23.815], [8.936, 5.727, 23.442], [9.053, 3.762, 19.473], [7.791, 3.977, 23.87], [2.213, 2.227, 22.054], [10.339, 2.097, 19.708], [6.08, 1.484, 16.352], [2.334, 5.325, 13.958], [7.492, 3.887, 18.194], [8.318, 8.484, 19.429], [2.541, 0.476, 23.868], [6.923, 0.65, 14.688], [9.283, 10.354, 15.357], [2.512, 3.332, 16.547], [7.463, 2.228, 22.055], [3.685, 5.726, 23.443], [3.686, 9.226, 23.442], [6.35, 3.978, 22.343], [9.272, 5.398, 14.892], [10.333, 5.524, 19.526], [10.053, 9.327, 19.779], [2.213, 9.227, 22.054], [8.938, 0.634, 19.359], [3.397, 7.911, 16.198], [4.391, 3.814, 12.991], [1.032, 3.92, 20.034], [10.489, 9.396, 17.812], [0.262, 1.754, 17.739], [0.108, 7.132, 15.979], [3.826, 4.133, 20.011], [4.821, 2.303, 19.764], [1.099, 0.477, 22.342], [8.937, 2.228, 23.444], [10.232, 3.982, 23.812], [10.186, 2.234, 21.858], [5.944, 7.511, 20.25], [7.791, 7.477, 23.867], [1.1, 7.477, 22.34], [8.936, 9.227, 23.442], [2.54, 7.476, 23.866], [10.184, 9.236, 21.856], [10.184, 5.736, 21.857], [7.369, 9.139, 15.164], [0.534, 7.483, 19.96], [0.876, 0.447, 20.268], [8.7, 1.007, 13.711], [2.213, 5.726, 22.053], [6.538, 9.211, 19.268], [6.35, 7.477, 22.342], [5.96, 0.501, 20.064], [6.35, 0.476, 22.341], [7.214, 10.053, 17.159], [7.463, 5.726, 22.056], [10.232, 7.482, 23.813], [4.056, 5.708, 18.015], [3.686, 2.226, 23.444], [4.935, 2.233, 21.859], [4.981, 3.981, 23.815], [4.981, 0.479, 23.814], [4.934, 5.736, 21.858], [2.8, 3.095, 14.428], [3.768, 7.332, 14.02], [9.036, 2.801, 14.509], [2.238, 1.157, 17.046], [0.604, 6.486, 13.862], [6.632, 5.695, 18.311], [1.465, 7.805, 17.482], [4.514, 0.171, 16.534], [5.146, 2.871, 15.162], [5.722, 2.713, 17.993], [1.741, 8.173, 13.912], [6.324, 3.916, 20.164], [2.694, 9.595, 17.882], [8.11, 9.257, 13.15], [2.031, 10.206, 13.184], [1.326, 5.724, 18.209], [5.675, 6.566, 16.58], [9.23, 5.649, 17.747], [3.115, 2.056, 18.791], [2.855, 4.858, 11.845]]}, "structure_after_r2SCAN": {"cell_angstrom": [10.5, 10.5, 29.0], "elements": "O Si O Si O O O Si Si Si Si O O O O O O O Si O O O O O O O O Si Si O O O Si Si Si Si O O O O O Si O Si Si O O Si O O O Si Si Si O O Si O O O O O O O O O O Si Si O O Si O O O Hf Hf O O O O Hf Hf O O Hf O O O Hf Hf O Hf O O O O O O Hf Hf Hf O Hf Hf O O O O O O O O O Hf Hf Hf O O O O Hf Hf O O O Hf O O Hf O Hf Hf O Hf O O O O Hf O O O O Yb Yb O Yb Yb O Yb O O O O O O O Yb O Yb O O Yb", "tags": "00011100100010000111001100100010110000110000111000011111110011111011111012211122112222122111112111222211121111111112222122222211112121212212222211111111111111111111", "positions_angstrom": [[5.39, 8.342, 5.763], [2.246, 3.444, 5.847], [2.34, 6.485, 7.831], [3.854, 7.995, 11.103], [8.972, 5.281, 10.506], [7.735, 1.572, 12.114], [1.194, 2.421, 5.13], [0.856, 8.887, 6.346], [8.959, 4.089, 9.382], [4.861, 2.137, 6.462], [2.404, 6.354, 6.202], [0.125, 1.775, 7.455], [9.369, 9.444, 10.481], [1.341, 10.381, 5.908], [5.27, 7.155, 8.079], [6.27, 3.005, 6.474], [5.158, 4.375, 8.322], [3.494, 3.177, 10.222], [2.444, 1.972, 10.95], [5.759, 8.07, 14.874], [3.773, 2.955, 5.555], [7.704, 4.504, 8.357], [9.852, 7.426, 12.01], [5.122, 5.385, 14.711], [3.962, 6.274, 5.833], [1.108, 8.76, 7.943], [2.55, 7.933, 10.072], [6.443, 4.4, 7.326], [5.823, 9.786, 6.377], [7.312, 9.922, 5.788], [7.214, 0.305, 9.955], [1.628, 7.661, 5.607], [8.288, 3.973, 14.671], [5.566, 3.986, 14.003], [0.986, 2.712, 8.435], [5.941, 8.342, 8.934], [6.418, 5.698, 6.334], [5.719, 9.681, 8.006], [2.942, 0.566, 11.424], [10.391, 10.2, 12.677], [4.353, 1.982, 8.013], [0.433, 1.247, 5.951], [5.031, 0.62, 5.903], [8.786, 10.09, 6.341], [9.429, 9.026, 12.044], [5.167, 8.474, 10.307], [4.055, 6.502, 11.723], [1.553, 7.498, 8.845], [9.752, 8.802, 6.078], [9.444, 0.815, 5.489], [1.853, 4.984, 5.512], [9.303, 6.207, 16.189], [10.221, 6.248, 10.867], [4.16, 8.979, 16.942], [3.791, 8.849, 12.464], [1.932, 2.822, 12.239], [7.336, 1.786, 10.581], [5.975, 2.564, 10.157], [0.121, 3.906, 9.082], [8.699, 10.322, 7.956], [7.532, 8.262, 9.165], [7.462, 4.218, 16.044], [2.346, 0.905, 14.741], [0.209, 6.882, 9.471], [1.462, 1.811, 9.668], [2.088, 3.343, 7.446], [0.893, 5.534, 11.679], [8.244, 9.723, 9.367], [4.766, 3.022, 9.195], [8.562, 2.628, 9.92], [7.129, 4.097, 13.528], [5.295, 6.881, 6.477], [8.069, 1.888, 16.948], [7.96, 0.24, 23.668], [7.632, 8.99, 21.854], [5.356, 5.428, 19.553], [9.285, 0.27, 17.12], [5.374, 8.241, 17.742], [10.4, 0.245, 23.617], [5.103, 8.996, 21.658], [8.012, 7.176, 15.992], [2.812, 3.994, 18.216], [1.269, 3.74, 22.143], [2.709, 3.739, 23.67], [5.15, 7.244, 23.616], [9.105, 5.49, 23.243], [9.213, 3.536, 19.301], [7.96, 3.74, 23.672], [2.382, 1.99, 21.856], [10.48, 1.873, 19.542], [6.172, 1.304, 16.219], [2.428, 5.209, 13.885], [7.627, 3.658, 18.051], [8.478, 8.28, 19.224], [2.71, 0.239, 23.669], [7.002, 0.467, 14.582], [9.346, 10.161, 15.235], [2.644, 3.103, 16.449], [7.632, 1.991, 21.856], [3.854, 5.489, 23.244], [3.855, 8.988, 23.243], [6.519, 3.741, 22.145], [9.358, 5.243, 14.774], [10.476, 5.28, 19.349], [10.207, 9.11, 19.6], [2.382, 8.99, 21.855], [9.09, 0.415, 19.219], [3.514, 7.714, 16.093], [4.48, 3.677, 12.859], [1.19, 3.685, 19.867], [10.651, 9.219, 17.646], [0.365, 1.548, 17.577], [0.206, 6.955, 15.902], [3.997, 3.895, 19.854], [4.967, 2.068, 19.594], [1.268, 0.24, 22.144], [9.106, 1.99, 23.245], [10.4, 3.745, 23.614], [10.354, 1.997, 21.659], [6.132, 7.266, 20.071], [7.96, 7.24, 23.669], [1.269, 7.24, 22.141], [9.105, 8.99, 23.244], [2.709, 7.238, 23.668], [10.353, 8.999, 21.658], [10.353, 5.499, 21.658], [7.45, 8.962, 15.064], [0.7, 7.267, 19.735], [1.023, 0.225, 20.085], [8.761, 0.858, 13.629], [2.382, 5.489, 21.855], [6.692, 8.985, 19.104], [6.519, 7.24, 22.144], [6.123, 0.28, 19.882], [6.518, 0.239, 22.143], [7.326, 9.855, 17.041], [7.632, 5.489, 21.857], [10.4, 7.245, 23.614], [4.168, 5.516, 17.89], [3.854, 1.989, 23.245], [5.104, 1.996, 21.661], [5.15, 3.744, 23.616], [5.15, 0.242, 23.616], [5.103, 5.499, 21.66], [2.92, 2.94, 14.352], [3.865, 7.192, 13.948], [9.15, 2.637, 14.404], [2.344, 0.925, 16.941], [0.692, 6.352, 13.792], [6.754, 5.455, 18.148], [1.602, 7.586, 17.39], [4.636, -0.027, 16.417], [5.26, 2.693, 15.016], [5.833, 2.527, 17.835], [1.823, 8.034, 13.839], [6.488, 3.68, 19.994], [2.84, 9.381, 17.794], [8.157, 9.13, 13.052], [2.097, 10.062, 13.123], [1.443, 5.465, 18.036], [5.792, 6.356, 16.455], [9.331, 5.439, 17.617], [3.253, 1.832, 18.654], [2.914, 4.752, 11.797]]}, "run_times": ["melt and quench of 2 cells with the learned potential PET-MAD, 64 runs (164 atoms): 2,050 to 5,884 s each on 4 vCPUs (AMD EPYC, Intel Xeon).", "r²SCAN relaxation in VASP, 128 runs (164 atoms): 921 to 14,231 s each on 16 vCPUs (AMD EPYC, Intel Xeon).", "HSE06 single point in VASP, 4 runs (164 atoms): 1,206 to 1,840 s each on 16 vCPUs (AMD EPYC)."]}